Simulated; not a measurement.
{"formula": "RbHI", "space_group": "C2/m", "property": "spin–orbit splittings at the band edges", "method": {"name": "r²SCAN with spin–orbit coupling", "program": "dft", "known_error": "In our tests on 11 semiconductors with no atom heavier than tellurium, r²SCAN's split-off energies were typically 5% under the measured ones (in Carrier and Wei, arXiv:cond-mat/0403409), while its gaps are usually too narrow, and its spin splittings have had only one test against measurement (Sakano et al., arXiv:1205.3005)."}, "notes": ["The bands, and so the gap, were made self-consistent with spin–orbit coupling, with no atom moved.", "The crystal has an inversion, which with time reversal keeps every level twofold, so no band's spins are split.", "The remaining notes are on the crystal's structure and ground state.", "The gap in r²SCAN+rVV10 is typically 20 to 30% too narrow, by our tests.", "With spin–orbit coupling a gap in r²SCAN+rVV10 is usually too narrow, so it needn't be nearer the real one than the gap without."], "caution": "Some of these results are doubtful; see the notes after them.", "structure": {"cell": {"a": 9.024, "b": 6.983, "c": 7.295, "beta": 93.57}, "sites": [["Rb", "4i", 0.2097, 0, 0.2538], ["H", "4i", 0.4728, 0, 0.5369], ["I", "4i", 0.1902, 0, 0.7558]], "relaxed_in": "r²SCAN+rVV10", "starting_structure": "a calculated one from the Alexandria database"}, "values": {"r²SCAN_gap_without_the_coupling_eV": 4.85, "r²SCAN_gap_with_the_coupling_eV": 4.62, "valence_top_at": "Γ", "conduction_bottom_at": "Γ", "valence_spin_splitting_meV": 0, "valence_spin_splitting_coefficient_α_eV_Å": 0, "conduction_spin_splitting_meV": 0, "conduction_spin_splitting_coefficient_α_eV_Å": 0}, "ground_state": {"method": "r²SCAN+rVV10", "program": "dft", "energy_above_hull_meV_per_atom": 43, "magnetic_order": "none"}, "notes_on_the_results": {"notes": ["Without the coupling, the valence edge at Γ has three levels within 271 meV. With it, the second pair of levels there lies 190 meV lower than the first, and the third 318 meV lower. The closest fit to one threefold level has a split-off energy of 144 meV. That doesn't count as a value, since without the coupling another level lies only 58 meV beyond them, and may be among those pairs.", "Without the coupling, the conduction edge isn't a threefold level that lies clear of the other bands, so it gets no split-off energy."]}, "run_times": {"this_property": ["r²SCAN single point, 2 runs (6 atoms): 8 s (48 k-points) and 17 s (192 k-points) on 4 vCPUs (Intel Xeon).", "r²SCAN single point with band energies, 2 runs (6 atoms, 48 k-points): 9 s (bands at 5 k-points) and 16 s (bands at 100 k-points) on 4 vCPUs (Intel Xeon).", "r²SCAN+SOC single point with band energies (6 atoms, 48 k-points, with a search for the band edges over many further k-points): 12 s on 16 vCPUs (Intel Xeon).", "Together these used 6.5 vCPU-minutes."]}}